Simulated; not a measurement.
{"material": "amorphous SiO₂/largely crystalline HfO₂ with an oxide layer of 50% La and 50% Mo", "family": "dipole layers between amorphous silica and largely crystalline hafnia", "design": {"dopant": "La", "codopant": "Mo", "share": 50}, "added_cations_1e14_per_cm2": {"La": 3.63, "Mo": 3.63}, "method": "Learned potentials made this structure. NEP89 quenched the two films, and PET-MAD relaxed them, and then, with every mass set to 25 u, melted the middle of the stack at 5000 K, held it at 3200 K for 4.5 ps, cooled it to 1400 K in 9 ps and then to 100 K, and relaxed it. r²SCAN at 500 eV (PAW, Γ point, dipole correction) then relaxed it for up to 12 steps, towards 0.12 eV/Å. Atoms tagged 0 stayed where the potentials put them, and those tagged 2 moved as one body. The undoped stacks' and crystalline oxides' values were calculated beforehand in the DFT code, with the same PAW files. A threshold shift is the vacuum step of a blank, which is the same stack with a layer of HfO₂, less this stack's.", "check_against_measurements": "This method missed its check: for six elements, differences between mean shifts were 0.32 V off, where 0.25 was allowed and predicting no change gives 0.44. That supports a large change's direction, and not its size. The other quantities are unchecked. No measured shift was compared for Mo.", "limits": "There is no silicon channel, gate metal or fixed charge, and the layer was put at the interface by hand. The potentials have no explicit long-range electrostatics. PET-MAD's energies favour large dipoles more than r²SCAN's do, so it probably exaggerates differences between layers. The slab's free faces can set its gap. The melt's height is fixed by an assumed volume for each oxide, which the added thickness mostly repeats.", "note": "This is one small glass. Its step scatters from glass to glass by 0.6 to 1.2 V, depending on the layer, so only the mean of many is a prediction. A state's shares are as the DFT code divides it among the atoms, and another division would give other shares.", "zero_of_the_shifts": "The blank only adds HfO₂ to HfO₂, which should shift nothing, yet its vacuum step lies 0.26 ± 0.05 V from that of the stack with no layer, for an unknown cause. So the zero of these shifts is unsure by about that much, and those from the blank were mostly more negative than the measured ones.", "threshold_shift_of_all_cells_V": {"mean": -0.446, "standard_error": 0.066, "cells": 127, "mean_from_the_stack_with_no_layer": -0.179}, "r2SCAN": {"vacuum_step_hafnia_less_silica_eV": -0.149, "slab_gap_eV": 1.981, "highest_filled_state_shares": {"O": 0.95, "Si": 0.0, "Hf": 0.04, "La": 0.0, "Mo": 0.0}, "lowest_empty_state_shares": {"O": 0.42, "Si": 0.02, "Hf": 0.0, "La": 0.01, "Mo": 0.56}, "threshold_shift_V": -1.444, "largest_force_left_eV_per_angstrom": 0.106, "dopants": {"La": {"effective_coordination_number": 3.9, "oxygen_bond_angstrom": 2.318, "share_of_its_oxygens_on_Si": 0.06, "share_of_its_oxygens_on_Hf": 0.53}, "Mo": {"effective_coordination_number": 4.04, "oxygen_bond_angstrom": 1.79, "share_of_its_oxygens_on_Si": 0.17, "share_of_its_oxygens_on_Hf": 0.33}}, "Si_O_Si_bridges": 46, "oxygens_on_one_Si": 4, "O_O_bonds": 0}, "structure_from_the_learned_potentials": {"cell_angstrom": [10.5, 10.5, 30.0], "elements": "O O O Si O O Si O O Si Si Si O O Si Si O Si O Si O Si Si Si O O Si O Si O O O Si Si O O Si O O Si O O Si O O O O O O O O O O Si O Si Si O O Si O O O O O O O O Si O O O O O O O Hf Hf Hf Hf Hf Hf O Hf O Hf O O O O Hf O Hf O O O Hf O O Hf O O O O O O Hf Hf O O O O Hf Hf O O O O O O O O O O Hf O O O O O Hf Hf Hf Hf O Hf O Hf O O O O O Hf O O O La O O O La O Mo O O O O O Mo Mo O O La O Mo O O O La", "tags": "10010000100000111011110111110010001010000100001011110011000110000111010121122221211111121222112222112211111121212121211121222121221122221212122111111111111111111111111111", "positions_angstrom": [[0.538, 1.565, 12.021], [1.394, 6.51, 7.32], [8.62, 4.161, 5.062], [0.644, 6.206, 10.765], [8.257, 10.079, 8.602], [5.277, 7.773, 5.534], [3.845, 8.242, 6.102], [9.301, 0.424, 6.5], [5.047, 8.327, 10.105], [4.896, 7.31, 8.813], [1.675, 0.043, 8.688], [8.517, 4.153, 8.19], [9.757, 8.275, 7.234], [2.667, 0.768, 7.651], [8.45, 9.936, 10.182], [7.128, 2.174, 10.891], [5.805, 2.199, 11.848], [6.628, 7.547, 6.388], [4.492, 5.904, 9.515], [0.747, 0.141, 11.356], [4.064, 2.197, 9.862], [7.848, 7.656, 12.016], [4.367, 3.67, 6.105], [4.953, 8.107, 11.715], [9.998, 9.975, 10.575], [10.232, 4.906, 11.087], [8.626, 4.796, 11.041], [0.66, 7.132, 12.072], [2.022, 5.938, 5.937], [6.277, 7.185, 7.955], [7.983, 6.054, 11.826], [3.202, 4.806, 5.971], [3.911, 0.792, 6.64], [8.727, 9.536, 7.152], [6.557, 2.535, 9.406], [3.847, 7.892, 7.706], [0.132, 8.26, 13.101], [3.892, 2.138, 5.682], [4.679, 3.568, 7.694], [0.535, 7.675, 8.04], [0.061, 2.708, 6.231], [8.122, 3.311, 11.47], [7.195, 4.681, 5.733], [7.486, 8.92, 6.32], [1.434, 8.998, 8.284], [0.747, 5.16, 5.22], [7.898, 8.48, 10.617], [3.81, 9.864, 5.859], [0.108, 7.043, 9.485], [7.702, 0.671, 10.936], [6.332, 7.944, 12.55], [3.462, 1.83, 12.535], [7.202, 4.192, 7.27], [10.064, 4.243, 5.882], [8.988, 8.287, 12.973], [3.668, 5.636, 10.893], [5.148, 2.332, 8.623], [7.341, 6.294, 5.671], [0.371, 0.977, 8.487], [4.313, 2.654, 11.39], [1.996, 0.077, 10.287], [2.702, 7.331, 5.348], [9.688, 4.899, 7.333], [8.979, 2.593, 8.307], [5.714, 4.137, 5.255], [2.125, 5.642, 10.503], [4.069, 4.226, 11.564], [8.176, 4.966, 9.51], [9.943, 1.676, 7.355], [4.037, 6.796, 11.984], [5.21, 1.019, 7.636], [1.356, 9.561, 19.308], [9.965, 0.843, 24.938], [6.448, 9.62, 21.302], [0.762, 1.474, 19.931], [1.216, 3.236, 22.922], [2.968, 4.653, 23.403], [1.215, 1.99, 24.51], [8.221, 7.235, 24.513], [1.332, 3.116, 20.785], [6.467, 4.654, 23.402], [8.086, 3.081, 20.836], [8.067, 9.467, 19.273], [8.196, 8.105, 20.77], [9.909, 10.19, 14.971], [2.908, 0.406, 19.57], [6.455, 4.446, 21.269], [8.227, 8.484, 22.93], [1.46, 6.828, 19.149], [1.217, 5.764, 23.122], [9.968, 9.899, 23.416], [1.219, 8.485, 22.929], [6.056, 3.079, 17.709], [9.989, 7.109, 20.817], [9.971, 8.531, 24.892], [2.967, 8.533, 24.886], [8.217, 1.988, 24.508], [2.965, 3.286, 24.878], [3.056, 1.875, 20.953], [6.379, 5.673, 19.488], [9.966, 3.284, 24.883], [4.716, 0.515, 23.119], [1.67, 4.051, 18.976], [7.142, 2.942, 15.931], [6.419, 1.856, 21.175], [3.074, 7.116, 21.025], [4.717, 8.334, 20.793], [3.058, 5.701, 19.48], [4.718, 5.768, 23.115], [3.041, 5.258, 17.319], [6.464, 3.284, 24.874], [4.721, 6.948, 18.996], [2.965, 9.901, 23.412], [6.528, 0.433, 19.675], [2.972, 6.09, 24.931], [4.717, 4.287, 19.252], [8.219, 0.511, 23.124], [6.309, 8.609, 16.229], [2.974, 9.666, 21.292], [8.541, 1.41, 19.917], [2.966, 0.845, 24.934], [6.365, 7.112, 21.01], [1.214, 0.513, 23.125], [4.714, 3.241, 22.919], [6.466, 9.902, 23.411], [9.96, 9.598, 21.231], [6.468, 6.091, 24.93], [9.92, 10.239, 17.399], [8.222, 3.236, 22.921], [8.219, 5.764, 23.119], [9.939, 0.04, 19.413], [4.747, 3.006, 20.828], [4.715, 1.991, 24.504], [4.72, 7.237, 24.509], [9.967, 6.089, 24.935], [9.968, 4.651, 23.407], [5.742, 0.608, 14.277], [1.218, 7.236, 24.514], [4.983, 1.827, 19.131], [6.469, 8.533, 24.883], [2.976, 4.441, 21.227], [4.718, 8.49, 22.927], [6.464, 0.844, 24.932], [1.253, 8.148, 20.776], [7.77, 5.482, 14.658], [4.247, 9.434, 12.388], [9.961, 4.025, 21.041], [5.069, 6.919, 16.539], [0.544, 7.906, 14.597], [6.211, 5.238, 17.364], [9.511, 4.492, 16.714], [0.63, 1.506, 14.248], [8.026, 6.716, 19.171], [2.675, 3.406, 17.181], [7.514, 3.849, 19.052], [1.63, 3.231, 15.806], [3.057, 0.228, 14.701], [10.043, 7.564, 17.074], [1.927, 9.096, 16.62], [8.447, 4.078, 15.372], [0.273, 8.924, 16.248], [9.425, 3.107, 14.232], [4.332, 3.075, 16.556], [10.017, 5.713, 18.719], [0.938, 9.632, 12.653], [4.236, 0.403, 13.495], [4.678, 9.794, 19.335], [6.908, 1.154, 17.753], [2.527, 1.772, 17.976], [7.624, 10.33, 16.094]]}, "structure_after_r2SCAN": {"cell_angstrom": [10.5, 10.5, 30.0], "elements": "O O O Si O O Si O O Si Si Si O O Si Si O Si O Si O Si Si Si O O Si O Si O O O Si Si O O Si O O Si O O Si O O O O O O O O O O Si O Si Si O O Si O O O O O O O O Si O O O O O O O Hf Hf Hf Hf Hf Hf O Hf O Hf O O O O Hf O Hf O O O Hf O O Hf O O O O O O Hf Hf O O O O Hf Hf O O O O O O O O O O Hf O O O O O Hf Hf Hf Hf O Hf O Hf O O O O O Hf O O O La O O O La O Mo O O O O O Mo Mo O O La O Mo O O O La", "tags": "10010000100000111011110111110010001010000100001011110011000110000111010121122221211111121222112222112211111121212121211121222121221122221212122111111111111111111111111111", "positions_angstrom": [[0.462, 1.567, 12.026], [1.394, 6.51, 7.32], [8.62, 4.161, 5.062], [0.643, 6.226, 10.784], [8.257, 10.079, 8.602], [5.277, 7.773, 5.534], [3.845, 8.242, 6.102], [9.301, 0.424, 6.5], [5.012, 8.331, 10.097], [4.896, 7.31, 8.813], [1.675, 0.043, 8.688], [8.517, 4.153, 8.19], [9.757, 8.275, 7.234], [2.667, 0.768, 7.651], [8.442, 9.928, 10.183], [7.125, 2.173, 10.887], [5.818, 2.206, 11.85], [6.628, 7.547, 6.388], [4.471, 5.893, 9.473], [0.703, 0.15, 11.37], [4.078, 2.157, 9.855], [7.788, 7.656, 11.995], [4.367, 3.67, 6.105], [4.878, 8.107, 11.713], [9.99, 9.954, 10.554], [10.186, 4.97, 11.143], [8.588, 4.819, 11.046], [0.715, 7.171, 12.072], [2.022, 5.938, 5.937], [6.277, 7.185, 7.955], [7.869, 6.048, 11.808], [3.202, 4.806, 5.971], [3.911, 0.792, 6.64], [8.727, 9.536, 7.152], [6.561, 2.537, 9.393], [3.847, 7.892, 7.706], [0.103, 8.238, 13.133], [3.892, 2.138, 5.682], [4.679, 3.568, 7.694], [0.535, 7.675, 8.04], [0.061, 2.708, 6.231], [8.122, 3.319, 11.431], [7.195, 4.681, 5.733], [7.486, 8.92, 6.32], [1.434, 8.998, 8.284], [0.747, 5.16, 5.22], [7.88, 8.47, 10.593], [3.81, 9.864, 5.859], [0.112, 7.041, 9.481], [7.704, 0.67, 10.93], [6.281, 8.008, 12.511], [3.434, 1.788, 12.492], [7.202, 4.192, 7.27], [10.064, 4.243, 5.882], [8.962, 8.214, 12.945], [3.651, 5.598, 10.852], [5.148, 2.332, 8.623], [7.341, 6.294, 5.671], [0.371, 0.977, 8.487], [4.319, 2.614, 11.392], [1.961, 0.072, 10.297], [2.702, 7.331, 5.348], [9.688, 4.899, 7.333], [8.979, 2.593, 8.307], [5.714, 4.137, 5.255], [2.098, 5.609, 10.485], [4.057, 4.191, 11.518], [8.188, 4.985, 9.495], [9.943, 1.676, 7.355], [4.018, 6.754, 11.933], [5.21, 1.019, 7.636], [0.921, 9.237, 19.472], [9.54, 0.506, 25.093], [6.048, 9.293, 21.441], [0.343, 1.152, 20.094], [0.791, 2.9, 23.077], [2.543, 4.317, 23.558], [0.791, 1.654, 24.665], [7.796, 6.899, 24.668], [0.902, 2.802, 20.941], [6.043, 4.318, 23.558], [7.667, 2.764, 20.988], [7.654, 9.146, 19.377], [7.773, 7.794, 20.914], [9.641, 10.053, 15.092], [2.465, 0.081, 19.734], [6.034, 4.126, 21.42], [7.802, 8.148, 23.086], [1.052, 6.528, 19.297], [0.792, 5.427, 23.278], [9.544, 9.563, 23.571], [0.794, 8.149, 23.085], [5.632, 2.763, 17.861], [9.568, 6.794, 20.941], [9.547, 8.195, 25.048], [2.542, 8.197, 25.041], [7.792, 1.652, 24.663], [2.54, 2.95, 25.033], [2.637, 1.561, 21.092], [5.97, 5.355, 19.648], [9.541, 2.948, 25.038], [4.291, 0.179, 23.274], [1.226, 3.752, 19.128], [6.69, 2.66, 16.057], [6.0, 1.536, 21.341], [2.657, 6.791, 21.189], [4.299, 8.012, 20.946], [2.637, 5.386, 19.651], [4.294, 5.431, 23.27], [2.621, 4.952, 17.49], [6.04, 2.948, 25.029], [4.304, 6.634, 19.171], [2.54, 9.565, 23.567], [6.117, 0.131, 19.839], [2.547, 5.754, 25.086], [4.29, 3.978, 19.41], [7.794, 0.175, 23.279], [5.865, 8.279, 16.324], [2.542, 9.339, 21.447], [8.123, 1.091, 20.074], [2.542, 0.509, 25.089], [5.949, 6.789, 21.164], [0.79, 0.177, 23.28], [4.289, 2.905, 23.075], [6.042, 9.566, 23.567], [9.52, 9.276, 21.378], [6.044, 5.755, 25.086], [9.55, 9.966, 17.536], [7.798, 2.9, 23.077], [7.795, 5.428, 23.274], [9.522, -0.276, 19.568], [4.326, 2.689, 20.989], [4.29, 1.655, 24.659], [4.295, 6.901, 24.665], [9.543, 5.753, 25.091], [9.544, 4.314, 23.563], [5.42, 0.442, 14.38], [0.794, 6.9, 24.669], [4.599, 1.53, 19.285], [6.045, 8.197, 25.038], [2.548, 4.117, 21.381], [4.293, 8.153, 23.082], [6.04, 0.508, 25.087], [0.834, 7.826, 20.937], [7.088, 5.179, 14.654], [4.061, 9.352, 12.398], [9.537, 3.698, 21.2], [4.609, 6.569, 16.695], [0.497, 7.882, 14.63], [5.794, 4.914, 17.524], [8.939, 4.414, 16.71], [0.192, 1.421, 14.297], [7.614, 6.402, 19.315], [2.254, 3.104, 17.35], [7.088, 3.52, 19.202], [1.193, 2.933, 15.972], [2.69, 0.21, 14.654], [9.784, 7.341, 17.028], [1.632, 9.012, 16.822], [7.878, 3.864, 15.423], [0.01, 8.781, 16.344], [8.915, 2.929, 14.292], [3.904, 2.772, 16.706], [9.613, 5.459, 18.786], [0.825, 9.657, 12.693], [3.956, 0.319, 13.527], [4.252, 9.499, 19.516], [6.49, 0.833, 17.884], [2.122, 1.49, 18.162], [7.249, 9.921, 16.347]]}, "run_times": ["melt and quench of 2 cells with the learned potential PET-MAD, 64 runs (170 atoms): 2,538 to 6,444 s each on 4 vCPUs (AMD EPYC, Intel Xeon).", "r²SCAN relaxation, 128 runs (170 atoms): 143 to 1,009 s each on 16 vCPUs (AMD EPYC, Intel Xeon).", "HSE06 single point, 4 runs (170 atoms): 505 to 1,265 s each on 16 vCPUs (AMD EPYC, Intel Xeon)."]}